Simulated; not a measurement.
{"material": "amorphous Ta₇₆Ba₂₄ oxide", "family": "optical oxide films and glasses", "design": {"base": "Ta", "second": "Ba", "second_percent": 24, "third": null, "third_percent": 0, "fourth": null, "fourth_percent": 0}, "nominal_atomic_percent": {"Ba": 7.64, "O": 68.15, "Ta": 24.2}, "method": "One cell of this glass, which learned potentials quenched from the melt and DFT then relaxed. One cell's values scatter about the glass's. Springs kept the hot anions from pairing. So fast a quench leaves more disorder than a real glass has, and the composition may really crystallise or unmix. VASP then calculated the cells in r²SCAN+rVV10 at one k-point, without spin. A cell counts as relaxed if no force is over 0.15 eV/Å. A learned potential proposes how the ions follow a strain or a field, and directions in which it slides are pinned. That can leave one cell's modulus a fifth too high. The moduli are Voigt's averages, an upper bound. Neighbours are counted within 1.32 times the cation's usual distance to its three nearest anions, and their means are over the cations. The mean bond length averages each kind of bond's median. The formation energy is from the elements' crystals and molecules, whose runs had their own cutoff and k-meshes, with no correction. The electrons' responses are plain r²SCAN's. The spectrum is of independent electrons on a finer mesh, with the empty bands raised by HSE06's shift. Tauc's line is fitted where α is 30,000 to 200,000 per cm, and no gap is given where it ends well below the cells' lowest transitions. The index is at 633 nm, from ε∞ in a finite field, with that spectrum's dispersion.", "check_against_measurements": {"summary": "Against measurements on dense films and bulk glasses of oxides and oxynitrides, this method's mean error, and its root-mean-square error in a change, were: density 1% low and 5% (45 cases); Young's modulus 18% low and 21% (29 cases); index 1% high and 3% (34 cases); dielectric constant κ 3% low and 37% (76 cases); Tauc gap 13% low and 23% (31 cases, and 1 with no value). Over amorphous materials of all sorts, they were 1% high and 2% for 50 bond lengths, and 1% high and 13% for 53 coordination numbers. No formation energy or thermal conductivity was compared.", "properties": {"density": {"bar": "met", "least_change_taken_as_resolved": "12%"}, "Young's modulus": {"bar": "missed, with an error in a change of 21% (23% among films), against a bar of 11% and 64% for predicting no change", "least_change_taken_as_resolved": "26%"}, "refractive index": {"bar": "missed, with an error in a change of 4.1% among films, against a bar of 3.5% and 19% for predicting no change", "least_change_taken_as_resolved": "7%"}, "dielectric constant κ": {"bar": "missed, with an error in a change of 37% (45% among films), against a bar of 15% and 90% for predicting no change", "least_change_taken_as_resolved": "57%"}, "Tauc gap": {"bar": "missed, with an error in a change of 23%, against a bar of 9% and 39% for predicting no change", "least_change_taken_as_resolved": "26%"}, "mean bond length": {"bar": "missed, with an error in a change of 2.7% among films, against a bar of 2% and 22% for predicting no change", "least_change_taken_as_resolved": "4%"}, "mean coordination number": {"bar": "missed, with an error in a change of 13% (15% among films), against a bar of 10% and 69% for predicting no change", "least_change_taken_as_resolved": "17%"}}}, "atoms_in_the_cell": {"Ba": 8, "O": 68, "Ta": 24}, "density_g_per_cm3": 7.178, "youngs_modulus_gpa": 59.991, "mean_coordination": 6.281, "mean_bond_length_angstrom": 2.252, "formation_energy_ev_per_atom": -3.149, "bulk_modulus_gpa": 64.64, "shear_modulus_gpa": 22.296, "failures": [], "structure_from_the_learned_potential": {"cubic_cell_side_angstrom": 11.592, "positions_angstrom": {"Ba": [[3.516, 8.98, 2.023], [7.264, 3.945, 4.94], [7.537, 2.79, 0.132], [7.133, 10.297, 0.118], [11.136, 3.355, 3.605], [9.608, 8.097, 3.159], [0.139, 7.691, 11.107], [7.632, 0.088, 7.432]], "O": [[5.436, 10.335, 6.182], [8.624, 7.309, 9.347], [3.126, 4.463, 8.496], [11.562, 9.18, 9.111], [5.454, 3.541, 9.683], [2.619, 6.675, 4.21], [2.807, 1.926, 2.723], [3.622, 7.288, 0.176], [4.204, 4.522, 1.049], [7.922, 9.187, 7.622], [10.418, 10.486, 3.584], [11.203, 0.503, 0.077], [4.258, 6.291, 6.988], [4.779, 8.594, 4.495], [10.885, 9.524, 1.159], [5.102, 5.682, 4.509], [3.505, 3.653, 5.28], [10.977, 4.953, 7.746], [4.714, 6.095, 9.997], [9.516, 6.883, 6.509], [5.459, 6.939, 2.105], [0.831, 2.995, 8.146], [1.312, 7.76, 2.005], [0.933, 3.192, 0.8], [2.755, 1.372, 6.334], [2.114, 4.627, 2.642], [10.039, 10.887, 6.406], [6.564, 7.488, 6.008], [6.885, 5.318, 0.157], [11.418, 5.562, 1.677], [1.506, 5.301, 6.226], [0.264, 1.023, 3.102], [5.034, 1.42, 7.997], [10.257, 2.938, 10.485], [9.292, 2.201, 8.105], [2.74, 1.241, 9.175], [9.419, 1.322, 4.408], [5.491, 3.793, 6.963], [1.713, 10.736, 7.647], [3.037, 8.638, 6.715], [6.783, 5.902, 8.149], [7.797, 6.268, 3.764], [8.721, 7.978, 0.633], [5.659, 1.587, 5.153], [7.361, 2.389, 2.8], [6.276, 7.715, 11.043], [9.777, 3.392, 1.446], [9.072, 0.215, 1.734], [4.567, 9.782, 11.156], [7.449, 11.223, 4.79], [6.346, 11.353, 2.55], [1.198, 11.155, 4.973], [5.797, 0.91, 10.697], [8.67, 0.354, 10.183], [2.617, 8.494, 9.45], [1.573, 10.765, 2.097], [0.997, 6.754, 8.197], [11.422, 6.311, 4.411], [0.771, 4.983, 10.381], [11.562, 1.706, 6.145], [11.449, 0.61, 8.724], [6.931, 8.961, 3.437], [5.272, 8.553, 8.459], [9.597, 5.548, 11.195], [3.48, 2.349, 11.459], [3.904, 11.055, 3.745], [0.319, 8.267, 6.364], [9.753, 3.846, 5.717]], "Ta": [[10.332, 1.102, 10.11], [1.298, 4.848, 8.617], [10.574, 3.068, 7.158], [1.334, 8.894, 7.991], [4.831, 8.577, 6.59], [5.819, 10.406, 4.2], [1.559, 0.999, 7.793], [6.206, 7.141, 3.916], [1.164, 6.248, 2.971], [10.866, 4.246, 0.271], [4.363, 8.286, 10.168], [8.058, 6.779, 11.053], [7.974, 7.424, 7.489], [3.374, 5.485, 5.486], [4.531, 1.873, 9.859], [2.701, 3.21, 1.365], [11.056, 11.188, 1.799], [2.15, 0.237, 3.502], [10.856, 0.081, 5.065], [5.133, 5.057, 8.419], [5.084, 6.036, 0.456], [11.446, 6.482, 6.407], [4.484, 2.238, 6.331], [7.989, 0.739, 3.211]]}}, "structure_relaxed_by_dft": {"cubic_cell_side_angstrom": 11.474, "positions_angstrom": {"Ba": [[3.607, 9.035, 1.949], [7.416, 3.764, 4.984], [7.526, 2.701, 0.102], [7.133, 10.147, 0.056], [11.276, 3.361, 3.551], [9.497, 8.015, 3.332], [0.128, 7.65, 11.079], [7.447, 0.167, 7.469]], "O": [[5.417, 10.221, 6.153], [8.531, 7.308, 9.28], [3.104, 4.399, 8.439], [11.347, 9.208, 9.097], [5.442, 3.447, 9.504], [2.636, 6.537, 4.267], [2.76, 1.838, 2.772], [3.584, 7.207, 0.19], [4.237, 4.361, 0.976], [7.833, 9.154, 7.496], [9.875, 10.614, 3.548], [11.423, 0.227, 0.084], [4.187, 6.31, 6.97], [4.709, 8.455, 4.48], [10.816, 9.332, 1.452], [5.064, 5.472, 4.516], [3.184, 3.514, 5.136], [10.767, 4.99, 7.872], [4.666, 6.044, 9.875], [9.337, 6.831, 6.382], [5.392, 6.813, 2.136], [0.778, 3.03, 8.022], [1.476, 7.731, 1.967], [0.96, 3.064, 0.813], [2.647, 1.136, 5.914], [2.198, 4.593, 2.524], [9.803, 10.905, 6.463], [6.46, 7.357, 5.976], [6.836, 5.207, 0.151], [11.396, 5.536, 1.602], [1.461, 5.225, 6.281], [0.234, 0.977, 3.21], [4.928, 1.409, 7.746], [10.22, 2.742, 10.401], [8.768, 2.602, 7.452], [2.658, 1.349, 8.853], [9.263, 1.568, 4.426], [5.188, 3.835, 6.719], [1.571, 10.676, 7.625], [2.917, 8.673, 6.693], [6.782, 5.744, 8.073], [7.734, 6.091, 3.755], [8.713, 7.817, 0.706], [5.565, 1.637, 4.934], [7.303, 2.29, 2.7], [6.224, 7.616, 10.999], [9.734, 3.385, 1.487], [9.111, 0.387, 1.516], [4.542, 9.716, 11.018], [7.404, 11.189, 4.776], [6.402, 11.133, 2.486], [0.93, 10.875, 5.016], [5.776, 0.786, 10.347], [8.684, 0.289, 10.046], [2.525, 8.449, 9.384], [1.595, 10.645, 2.289], [0.942, 6.733, 8.18], [11.401, 6.316, 4.334], [0.824, 4.933, 10.358], [11.433, 1.782, 6.038], [11.169, 0.797, 8.474], [6.93, 8.79, 3.531], [5.247, 8.433, 8.385], [9.515, 5.407, 10.995], [3.478, 2.175, 11.305], [3.897, 10.927, 3.836], [0.193, 8.159, 6.327], [10.105, 4.284, 5.582]], "Ta": [[10.394, 0.904, 10.133], [1.293, 4.836, 8.566], [10.423, 3.206, 7.055], [1.191, 8.805, 7.928], [4.705, 8.478, 6.528], [5.844, 10.279, 4.197], [1.435, 1.028, 7.511], [6.145, 6.965, 3.945], [1.26, 6.221, 2.909], [10.812, 4.19, 0.262], [4.274, 8.197, 10.06], [8.003, 6.677, 10.968], [7.865, 7.385, 7.43], [3.373, 5.331, 5.499], [4.465, 1.812, 9.649], [2.737, 3.078, 1.361], [11.026, 11.068, 1.869], [2.142, 0.212, 3.761], [10.587, 0.166, 5.07], [5.094, 4.996, 8.324], [5.051, 5.949, 0.466], [11.252, 6.329, 6.339], [4.332, 2.181, 6.089], [8.047, 0.693, 3.119]]}}, "run_times": ["melt and quench on the learned potential PET-MAD-S 1.6 (with VASP's single points, to correct its pressure), 6 runs (98 to 100 atoms): 6,971 to 7,671 s each on 4 vCPUs (AMD EPYC).", "r²SCAN+rVV10 relaxation in VASP, 6 runs (98 to 100 atoms): 942 to 3,714 s each on 16 vCPUs (AMD EPYC).", "r²SCAN response to a field in VASP, 4 runs (98 to 100 atoms): 1,897 to 3,795 s each on 16 vCPUs (AMD EPYC, Intel Xeon).", "r²SCAN+rVV10 force constants in VASP, 4 runs (98 to 100 atoms): 698 to 1,055 s each on 16 vCPUs (AMD EPYC, Intel Xeon).", "r²SCAN+rVV10 elastic constants in VASP, 6 runs (98 to 100 atoms): 1,018 to 1,855 s each on 16 vCPUs (AMD EPYC, Intel Xeon).", "HSE06 levels in VASP, 4 runs (98 to 100 atoms): 293 to 529 s each on 16 vCPUs (AMD EPYC, Intel Xeon).", "r²SCAN optical spectrum in VASP, 4 runs (98 to 100 atoms): 660 to 1,357 s each on 16 vCPUs (AMD EPYC, Intel Xeon)."]}